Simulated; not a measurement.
{"formula": "TlNiPaS3", "space_group": "Cmcm", "property": "Bader charges", "method": {"name": "r²SCAN, with Bader's analysis of the density", "program": "our DFT code", "known_error": "In our tests on over 100 crystals, our DFT code's and VASP's mean charges of an element differed by 0.01 e in the median, and by about 0.3 e at most, in perchlorates, where our DFT code's match a calculation with all the electrons."}, "notes": ["A Bader charge is not an oxidation state: in a salt it's usually smaller, and in an alloy it also counts how the atoms share the space.", "Our own script averages the atoms' charges, and gives any maximum of the density on a bond between two like atoms of a non-metal or metalloid to those atoms.", "The values leave out spin–orbit coupling.", "The remaining notes are on the crystal's structure and ground state.", "Few compounds of Pa have been made, so a missing competing phase is likelier than usual.", "With spin–orbit coupling a gap in r²SCAN is usually too narrow, so it needn't be nearer the real one than the gap without."], "caution": "The crystal's structure or ground state is in some doubt; see the notes after the results.", "structure": {"cell": {"a": 3.88, "b": 14.194, "c": 10.068}, "sites": [["Tl", "4c", 0, 0.2563, 0.25], ["Ni", "4c", 0, 0.5296, 0.25], ["Pa", "4a", 0, 0, 0], ["S", "4c", 0, 0.9415, 0.25], ["S", "8f", 0, 0.378, 0.5679]], "relaxed_in": "r²SCAN", "starting_structure": "a calculated one from the Alexandria database"}, "values": {"mean_charges_e": {"Tl": 0.67, "Ni": 0.28, "Pa": 2.19, "S": -1.05}, "mean_basin_volumes_Å3": {"Tl": 29.6, "Ni": 12.9, "Pa": 18.7, "S": 25.8}}, "ground_state": {"method": "r²SCAN", "program": "our DFT code", "energy_above_hull_meV_per_atom": 0, "magnetic_order": "none"}, "notes_on_the_results": {"notes": ["The remaining notes are on the crystal's structure and ground state.", "Without spin–orbit coupling, a narrow gap in r²SCAN of a compound of Sb, Te, Hg or Tl can be too wide as well as too narrow."]}, "run_times": {"this_property": ["Our DFT code, r²SCAN single point with Bader charges (12 atoms, 144 k-points): 66 s on 4 vCPUs (Intel Xeon)."]}}